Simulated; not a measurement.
{"material": "amorphous SiO₂/largely crystalline HfO₂ with an oxide layer of 75% Pr and 25% Gd", "family": "dipole layers between amorphous silica and largely crystalline hafnia", "design": {"dopant": "Pr", "codopant": "Gd", "share": 25}, "added_cations_1e14_per_cm2": {"Gd": 1.81, "Pr": 5.44}, "method": "Learned potentials made this structure. NEP89 quenched the two films, and PET-MAD relaxed them, and then, with every mass set to 25 u, melted the middle of the stack at 5000 K, held it at 3200 K for 4.5 ps, cooled it to 1400 K in 9 ps and then to 100 K, and relaxed it. r²SCAN in VASP at 420 eV (PAW, Γ point, dipole correction) then relaxed it for up to 12 steps, towards 0.12 eV/Å. Atoms tagged 0 stayed where the potentials put them, and those tagged 2 moved as one body. A threshold shift is the vacuum step of a blank, which is the same stack with a layer of HfO₂, less this stack's. The learned potential is poor for open 4f shells, so it melted Y in place of Gd, and only the DFT relaxation tells the two apart. There Gd is trivalent, with its 4f electrons held in the core, so their levels are left out of the gap. The learned potential is poor for open 4f shells, so it melted La in place of Pr, and only the DFT relaxation tells the two apart. There Pr is trivalent, with its 4f electrons held in the core, so their levels are left out of the gap. Our DFT code has no PAW file of Eu, Gd or Yb with 4f in the core, so VASP calculated these cells. The undoped ones are our DFT code's.", "check_against_measurements": "This method missed its check: for six elements, differences between mean shifts were 0.32 V off, where 0.25 was allowed and predicting no change gives 0.44. That supports a large change's direction, and not its size. The other quantities are unchecked. Measured with Gd alone, in other stacks: about −0.35 V from a cap of unknown dose, though +0.11 V without the gate's silicon overlayer (Caraveo-Frescas et al., Applied Physics Letters, 2012). No measured shift was compared for Pr.", "limits": "There is no silicon channel, gate metal or fixed charge, and the layer was put at the interface by hand. The potentials have no explicit long-range electrostatics. PET-MAD's energies favour large dipoles more than r²SCAN's do, so it probably exaggerates differences between layers. The slab's free faces can set its gap. The melt's height is fixed by an assumed volume for each oxide, which the added thickness mostly repeats.", "note": "This is one small glass. Its step scatters from glass to glass by 0.6 to 1.2 V, depending on the layer, so only the mean of many is a prediction. A state's shares are of its weight inside VASP's PAW spheres, and another division would give other shares.", "caution": "Some of these results are doubtful; see the notes after them.", "zero_of_the_shifts": "The blank only adds HfO₂ to HfO₂, which should shift nothing, yet its vacuum step lies 0.26 ± 0.05 V from that of the stack with no layer, for an unknown cause. So the zero of these shifts is unsure by about that much, and those from the blank were mostly more negative than the measured ones.", "threshold_shift_of_all_cells_V": {"mean": -0.551, "standard_error": 0.065, "cells": 128, "mean_from_the_stack_with_no_layer": -0.287}, "r2SCAN": {"vacuum_step_hafnia_less_silica_eV": -2.389, "slab_gap_eV": 3.406, "highest_filled_state_shares": {"O": 0.96, "Si": 0.0, "Hf": 0.0, "Pr": 0.01, "Gd": 0.02}, "lowest_empty_state_shares": {"O": 0.16, "Si": 0.0, "Hf": 0.83, "Pr": 0.02, "Gd": 0.0}, "threshold_shift_V": 1.655, "largest_force_left_eV_per_angstrom": 0.29, "dopants": {"Gd": {"effective_coordination_number": 4.51, "oxygen_bond_angstrom": 2.232, "share_of_its_oxygens_on_Si": 0.67, "share_of_its_oxygens_on_Hf": 0.33}, "Pr": {"effective_coordination_number": 5.26, "oxygen_bond_angstrom": 2.369, "share_of_its_oxygens_on_Si": 0.43, "share_of_its_oxygens_on_Hf": 0.64}}, "Si_O_Si_bridges": 40, "oxygens_on_one_Si": 16, "O_O_bonds": 0}, "structure_from_the_learned_potentials": {"cell_angstrom": [10.5, 10.5, 30.0], "elements": "O O Si O O O O O O O Si O O O Si Si O O Si Si O O Si Si O O Si O Si Si O Si Si Si Si Si O Si Si O Si O Si O O O O O Si O O O O O O Si O O O O O O O Si O O Si O O O O O O Hf Hf Hf O O O Hf O O O O O Hf O O O Hf Hf Hf O O O Hf O O O O O Hf O O O O O O O Hf O O O O Hf O Hf O O Hf Hf O O O Hf O O O O O Hf O Hf Hf Hf Hf O Hf O O O Hf O Hf O Pr Gd Pr O O Pr Pr O O O O O O Pr O Gd O Pr O", "tags": "10100010110100101111011010000011100011111111101011110000100000100001011122112221211122111112122221211212212122121111121221112222222111121112222111111111111111111111", "positions_angstrom": [[8.447, 8.626, 10.391], [10.096, 2.97, 6.393], [1.19, 9.608, 11.495], [10.276, 7.886, 8.516], [8.275, 9.634, 7.873], [0.673, 5.413, 7.635], [8.591, 7.662, 13.08], [6.567, 9.819, 5.728], [1.178, 6.312, 10.07], [0.915, 0.338, 12.449], [7.968, 6.648, 6.742], [8.231, 6.764, 15.396], [10.433, 0.871, 7.938], [6.603, 4.826, 8.734], [8.324, 8.216, 14.591], [10.237, 1.318, 6.383], [4.362, 3.84, 15.055], [8.151, 4.195, 10.759], [5.879, 9.881, 15.459], [2.064, 5.54, 11.144], [8.426, 7.992, 5.886], [3.31, 1.829, 11.851], [2.867, 4.321, 15.393], [3.906, 7.888, 8.292], [3.384, 6.43, 11.535], [9.047, 0.356, 5.759], [1.273, 0.52, 8.769], [5.052, 3.951, 6.913], [8.095, 9.594, 6.26], [8.754, 8.41, 8.825], [5.635, 3.638, 10.907], [3.863, 7.995, 11.345], [2.198, 2.563, 10.995], [2.573, 0.771, 6.229], [4.541, 2.48, 7.363], [5.128, 10.182, 6.393], [2.697, 9.055, 11.835], [5.682, 2.246, 9.983], [9.011, 8.76, 11.914], [0.109, 8.449, 11.784], [6.7, 4.814, 10.368], [4.987, 8.255, 12.425], [0.832, 3.995, 13.241], [2.592, 4.117, 10.628], [1.279, 5.387, 12.568], [2.347, 10.496, 7.664], [6.082, 0.942, 15.051], [4.578, 6.407, 8.143], [8.576, 2.906, 9.819], [0.918, 2.894, 12.05], [6.383, 6.092, 11.248], [5.68, 0.913, 10.852], [7.896, 7.128, 8.311], [5.435, 1.147, 7.075], [3.135, 2.264, 6.567], [9.962, 4.317, 7.355], [8.583, 10.142, 12.589], [4.354, 2.448, 8.97], [2.32, 7.533, 8.053], [6.473, 6.124, 6.385], [8.878, 5.3, 6.632], [1.109, 0.936, 5.548], [4.147, 8.381, 9.808], [0.96, 6.769, 8.529], [9.624, 3.639, 8.802], [4.681, 8.892, 7.278], [5.628, 5.337, 7.536], [1.7, 1.843, 9.632], [3.78, 10.468, 5.469], [7.147, 2.33, 9.203], [9.254, 1.78, 10.696], [1.116, 9.875, 9.887], [5.67, 5.679, 22.52], [6.925, 2.177, 24.102], [8.671, 3.827, 18.286], [3.549, 3.954, 19.032], [8.393, 5.681, 22.707], [5.671, 2.178, 22.519], [5.633, 0.428, 24.476], [3.341, 7.713, 15.349], [5.631, 7.434, 24.476], [2.176, 5.387, 19.507], [2.005, 2.557, 19.257], [5.181, 6.766, 15.067], [0.378, 3.93, 24.468], [9.51, 7.429, 22.995], [9.639, 7.479, 20.877], [6.596, 7.826, 19.264], [4.48, 3.883, 20.789], [0.532, 9.826, 16.361], [0.199, 9.205, 20.291], [6.927, 9.176, 24.102], [1.621, 0.234, 20.292], [3.146, 2.18, 22.716], [5.674, 9.174, 22.518], [9.508, 3.929, 22.994], [0.379, 0.429, 24.469], [9.597, 5.558, 18.792], [8.395, 9.178, 22.708], [3.556, 7.459, 17.241], [6.985, 10.465, 19.846], [4.257, 7.432, 23.006], [9.631, 0.458, 20.837], [8.075, 7.428, 24.525], [2.82, 3.93, 24.528], [4.477, 7.393, 20.866], [5.632, 3.932, 24.477], [10.196, 3.9, 20.834], [8.072, 3.929, 24.52], [1.67, 9.178, 24.101], [7.379, 2.164, 17.778], [0.378, 7.429, 24.469], [10.014, 2.176, 18.55], [4.443, 0.484, 20.828], [3.31, 7.179, 19.19], [9.905, 3.845, 16.521], [0.414, 2.017, 20.42], [0.421, 5.673, 22.512], [1.64, 8.726, 15.273], [1.671, 5.677, 24.1], [6.927, 5.679, 24.101], [2.494, 3.827, 16.932], [4.363, 9.508, 15.043], [7.544, 3.935, 19.935], [9.508, 0.43, 22.996], [3.143, 9.182, 22.716], [2.819, 0.43, 24.531], [3.144, 5.681, 22.714], [0.418, 2.177, 22.514], [8.074, 0.428, 24.523], [4.259, 0.43, 23.007], [1.528, 7.731, 19.928], [0.884, 2.444, 17.023], [3.161, 0.639, 19.055], [5.529, 9.208, 20.336], [4.26, 3.932, 23.004], [9.796, 3.941, 13.716], [8.661, 4.802, 15.198], [4.758, 5.575, 18.627], [0.42, 9.175, 22.514], [8.391, 2.178, 22.707], [1.672, 2.179, 24.1], [2.818, 7.43, 24.529], [0.307, 5.842, 20.276], [9.282, 9.129, 15.549], [6.223, 2.099, 20.232], [9.647, 1.464, 12.698], [6.499, 5.847, 20.411], [4.489, 2.17, 18.455], [6.873, 8.93, 14.583], [8.145, 0.019, 17.91], [6.241, 6.953, 17.021], [10.497, 1.165, 15.778], [6.268, 9.504, 16.984], [1.962, 0.621, 17.368], [7.393, 4.71, 16.956], [2.628, 5.851, 14.995], [10.296, 9.443, 18.292], [5.39, 5.559, 13.147], [7.095, 3.975, 14.43], [6.055, 2.876, 16.053], [1.726, 3.488, 14.526], [4.674, 0.244, 12.658], [3.93, 9.249, 19.043]]}, "structure_after_r2SCAN": {"cell_angstrom": [10.5, 10.5, 30.0], "elements": "O O Si O O O O O O O Si O O O Si Si O O Si Si O O Si Si O O Si O Si Si O Si Si Si Si Si O Si Si O Si O Si O O O O O Si O O O O O O Si O O O O O O O Si O O Si O O O O O O Hf Hf Hf O O O Hf O O O O O Hf O O O Hf Hf Hf O O O Hf O O O O O Hf O O O O O O O Hf O O O O Hf O Hf O O Hf Hf O O O Hf O O O O O Hf O Hf Hf Hf Hf O Hf O O O Hf O Hf O Pr Gd Pr O O Pr Pr O O O O O O Pr O Gd O Pr O", "tags": "10100010110100101111011010000011100011111111101011110000100000100001011122112221211122111112122221211212212122121111121221112222222111121112222111111111111111111111", "positions_angstrom": [[8.414, 8.633, 10.38], [10.096, 2.97, 6.393], [1.11, 9.59, 11.471], [10.276, 7.886, 8.516], [8.275, 9.634, 7.873], [0.673, 5.413, 7.635], [8.455, 7.635, 13.08], [6.567, 9.819, 5.728], [1.129, 6.319, 10.07], [0.831, 0.339, 12.4], [7.968, 6.648, 6.742], [7.88, 7.034, 15.379], [10.433, 0.871, 7.938], [6.603, 4.826, 8.734], [8.055, 8.434, 14.472], [10.237, 1.318, 6.383], [4.028, 4.086, 14.974], [8.163, 4.219, 10.753], [5.62, 10.044, 15.316], [2.027, 5.543, 11.114], [8.426, 7.992, 5.886], [3.181, 1.887, 11.96], [2.552, 4.546, 15.372], [3.906, 7.888, 8.292], [3.358, 6.438, 11.449], [9.047, 0.356, 5.759], [1.273, 0.52, 8.769], [5.052, 3.951, 6.913], [8.095, 9.594, 6.26], [8.754, 8.41, 8.825], [5.625, 3.704, 10.904], [3.803, 8.02, 11.305], [2.078, 2.571, 11.055], [2.573, 0.771, 6.229], [4.541, 2.48, 7.363], [5.128, 10.182, 6.393], [2.613, 9.027, 11.844], [5.676, 2.298, 9.992], [8.954, 8.689, 11.902], [0.056, 8.407, 11.791], [6.723, 4.856, 10.36], [4.926, 8.277, 12.373], [0.589, 4.151, 13.178], [2.516, 4.102, 10.638], [1.274, 5.458, 12.555], [2.347, 10.496, 7.664], [5.808, 1.116, 14.938], [4.578, 6.407, 8.143], [8.574, 2.914, 9.827], [0.773, 2.966, 12.084], [6.406, 6.158, 11.201], [5.67, 0.988, 10.89], [7.896, 7.128, 8.311], [5.435, 1.147, 7.075], [3.135, 2.264, 6.567], [9.962, 4.317, 7.355], [8.546, 10.045, 12.655], [4.354, 2.448, 8.97], [2.32, 7.533, 8.053], [6.473, 6.124, 6.385], [8.878, 5.3, 6.632], [1.109, 0.936, 5.548], [4.092, 8.443, 9.79], [0.96, 6.769, 8.529], [9.624, 3.639, 8.802], [4.681, 8.892, 7.278], [5.628, 5.337, 7.536], [1.671, 1.821, 9.68], [3.78, 10.468, 5.469], [7.138, 2.36, 9.212], [9.219, 1.782, 10.723], [1.089, 9.85, 9.869], [5.345, 5.911, 22.247], [6.6, 2.409, 23.828], [8.437, 4.037, 18.121], [3.233, 4.167, 18.869], [8.068, 5.913, 22.433], [5.346, 2.41, 22.246], [5.308, 0.66, 24.203], [3.067, 7.88, 15.158], [5.306, 7.666, 24.202], [1.885, 5.62, 19.3], [1.94, 2.744, 19.488], [4.82, 6.901, 14.854], [0.053, 4.162, 24.194], [9.184, 7.661, 22.721], [9.342, 7.692, 20.632], [6.242, 8.03, 19.075], [4.277, 4.16, 20.566], [0.231, 10.069, 16.165], [-0.11, 9.424, 20.044], [6.602, 9.408, 23.828], [1.286, 0.395, 20.003], [2.82, 2.412, 22.442], [5.348, 9.406, 22.244], [9.182, 4.161, 22.72], [0.054, 0.661, 24.195], [9.363, 5.783, 18.501], [8.07, 9.41, 22.434], [3.396, 7.723, 17.032], [6.635, 10.675, 19.677], [3.932, 7.664, 22.732], [9.32, 0.688, 20.569], [7.749, 7.659, 24.251], [2.494, 4.161, 24.254], [4.098, 7.626, 20.619], [5.306, 4.164, 24.203], [9.879, 4.121, 20.548], [7.747, 4.161, 24.246], [1.345, 9.41, 23.828], [7.178, 2.336, 17.658], [0.052, 7.661, 24.195], [9.905, 2.487, 18.259], [4.108, 0.729, 20.581], [2.982, 7.408, 18.934], [9.519, 4.04, 16.26], [0.142, 2.237, 20.165], [0.096, 5.905, 22.238], [1.36, 8.904, 15.218], [1.346, 5.909, 23.827], [6.601, 5.911, 23.828], [2.162, 3.989, 16.883], [4.098, 9.679, 14.907], [7.272, 4.155, 19.734], [9.183, 0.662, 22.722], [2.818, 9.414, 22.442], [2.494, 0.662, 24.257], [2.818, 5.913, 22.441], [0.093, 2.409, 22.24], [7.749, 0.66, 24.25], [3.934, 0.662, 22.733], [1.178, 7.952, 19.591], [0.524, 2.686, 16.522], [2.843, 0.901, 18.848], [5.171, 9.424, 20.087], [3.934, 4.164, 22.731], [9.559, 4.297, 13.586], [8.336, 5.091, 15.019], [4.436, 5.777, 18.39], [0.095, 9.406, 22.24], [8.066, 2.41, 22.434], [1.347, 2.411, 23.826], [2.492, 7.661, 24.255], [0.007, 6.078, 20.012], [8.968, 9.371, 15.46], [5.907, 2.331, 19.962], [9.541, 1.429, 12.772], [6.065, 6.0, 20.14], [4.229, 2.429, 18.19], [6.603, 9.152, 14.362], [7.815, 0.15, 17.782], [5.89, 7.094, 16.837], [10.223, 1.348, 15.309], [6.016, 9.608, 16.815], [1.58, 0.97, 17.167], [7.095, 4.91, 16.82], [2.17, 6.063, 15.094], [9.973, 9.715, 18.071], [5.22, 5.618, 12.997], [6.787, 4.216, 14.287], [5.749, 3.071, 15.978], [1.381, 3.641, 14.564], [4.549, 0.243, 12.592], [3.572, 9.498, 18.82]]}, "notes_on_the_results": {"known_limit": "Where our DFT code holds a lanthanide's 4f shell in the core, it uses pslibrary's PAW files with an added f projector. That projector was set by agreement with VASP, so a repeat in VASP isn't wholly independent. "}, "run_times": ["melt and quench of 2 cells with the learned potential PET-MAD, 64 runs (164 atoms): 1,934 to 5,823 s each on 4 vCPUs (AMD EPYC, Intel Xeon).", "r²SCAN relaxation in VASP, 128 runs (164 atoms): 898 to 4,539 s each on 16 vCPUs (AMD EPYC, Intel Xeon).", "HSE06 single point in VASP, 4 runs (164 atoms): 1,324 to 2,390 s each on 16 vCPUs (AMD EPYC, Intel Xeon)."]}